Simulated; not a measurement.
{"formula": "Lu2Sn2O7", "space_group": "Fd-3m", "property": "point defect", "of": {"defect": "Sn on Lu's site"}, "method": {"name": "HSE06 supercell at one k-point, with the atoms held where r²SCAN left them after a search in PBEsol, and corrected for its size", "program": "VASP 6.6.1, with our DFT code for the band gap and the permittivities, and pydefect 0.10.1 for the correction", "known_error": "This sort of defect wasn't checked systematically, but donors' levels deeper than 0.1 eV were 0.3 eV from measured ones on average, and anion vacancies' 0.5 eV."}, "notes": ["Charges from +1 to −1 were calculated, in a supercell of 88 atoms whose images lie 10.3 Å apart. There, at one mean-value k-point, away from Γ, VASP relaxed eleven defect structures with PBEsol, and then, with r²SCAN, the best at each charge that the defect held. A relaxation stops, often at its first step in the second functional, once it is predicted to gain under 4 meV more in the first or 8 meV in the second, and that gain is counted. One that runs out of steps may have up to 50 meV left. The size correction (after Kumagai and Oba) uses a static permittivity of 21.", "Only the nearest neighbours are listed, so longer bonds may be left out.", "The remaining notes are on the crystal's structure and ground state.", "The gap in r²SCAN is typically 20 to 30% too narrow, by our tests."], "caution": "Some of these results are doubtful; see the notes after them.", "values": {"host_band_gap_eV": 4.42, "stable_charges": [1, -1], "transition_levels": [{"charges": "+1/-1", "above_valence_band_eV": 2.92, "below_conduction_band_eV": 1.5}]}, "structure": {"origin_choice": 2, "cell": {"a": 10.3}, "sites": [["Lu", "16c", 0, 0, 0], ["Sn", "16d", 0.5, 0.5, 0.5], ["O", "8a", 0.125, 0.125, 0.125], ["O", "48f", 0.4098, 0.125, 0.125]], "relaxed_in": "r²SCAN", "starting_structure": "a calculated one from the Materials Project"}, "ground_state": {"method": "r²SCAN", "program": "our DFT code", "energy_above_hull_meV_per_atom": 0, "magnetic_order": "none"}, "notes_on_the_results": {"notes": ["VASP then ran HSE06 on three of the defect's structures and on the perfect cell, with the atoms held. Those are the states that were stable in r²SCAN or might become so, and the hybrid hasn't tested any other charge. The valence-band top is the perfect cell's highest level, moved by r²SCAN's step from its k-point to the true top, and the gap of 4.4 eV is HSE06's by our DFT code. These values leave out spin–orbit coupling, which narrows the ground state's gap by 0.02 eV.", "As the Fermi level rises through the gap, the defect's charge goes from +1 to −1. (+1/−1) lies 2.92 eV above the valence-band top and 1.50 eV below the conduction-band bottom. It takes more than one electron at once (negative U), and there the charge 0 lies 0.21 eV higher.", "Counting from the valence-band top, the study from r²SCAN's energies, in the same gap, has (+1/−1) at 2.98 eV.", "At a charge of +1, it has 8 O at 2.05 to 2.46 Å, where Lu had 8 O at 2.23 to 2.45 Å. At a charge of −1, it has 8 O at 2.39 to 2.66 Å, where Lu had 8 O at 2.23 to 2.45 Å.", "HSE06 often makes so wide a gap too narrow, by a few tenths of an eV or, in the widest, by over 2 eV, so levels may lie further from one edge or both than is given, and one just inside the true gap may be missed."]}, "run_times": {"this_property": ["Our DFT code, r²SCAN single point (22 atoms, 4×4×4 k-mesh): 11 s on 4 vCPUs (AMD EPYC).", "Our DFT code, HSE06 single point (22 atoms, 3×3×3 k-mesh): 21 s on 16 vCPUs (AMD EPYC).", "Our DFT code, r²SCAN single point with band energies (22 atoms, 4×4×4 k-mesh, bands at 4 k-points): 11 s on 4 vCPUs (AMD EPYC).", "Our DFT code, r²SCAN DFPT Γ-point phonons, permittivity and Born charges with their ground state (22 atoms, 4×4×4 k-mesh, further k-points of its own for the field's response): 65 s on 16 vCPUs (AMD EPYC).", "pydefect, finite-size charge corrections, 12 runs: 2 to 5 s each on 4 vCPUs, summing to 32 s.", "Its runs, timed or not, include those on the perfect crystal, and the semilocal search for the defect's structures."]}}